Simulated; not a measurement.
{"formula": "K4Au2SbAs", "space_group": "Amm2", "property": "refractive index and optical absorption", "method": {"name": "r²SCAN+rVV10 by independent particles, moved to HSE06's gap, without excitons, local fields, phonons or spin–orbit coupling", "program": "dft", "known_error": "In our tests on 54 crystals with direct gaps over 1.2 eV, it missed the refractive index measured below the gap by 3% on average, while Abbe numbers were about a quarter too high, and absorption near the edge was often only half the measured."}, "notes": ["If p, d or f levels of Au and Sb form a band edge, spin–orbit coupling mixes them, which can brighten a weak or forbidden transition, though not one that parity forbids, and can shrink the spread between polarisations.", "The onsets share the error of HSE06's gap. In our tests on 150 semiconductors to which it gave 1 to 4 eV, HSE06 missed the measured gap by 0.3 eV on average, and was up to about 1 eV too narrow in ionic ones.", "The remaining notes are on the crystal's structure and ground state.", "The gap in r²SCAN+rVV10 is typically 20 to 30% too narrow, by our tests.", "With spin–orbit coupling a gap in r²SCAN+rVV10 is usually too narrow, so it needn't be nearer the real one than the gap without."], "caution": "Some of these results are doubtful; see the notes after them.", "values": {"refractive_index_at_long_wavelengths": 2.7, "electronic_permittivity": 7.32, "refractive_index_at_589_nm": 3.46, "refractive_index_at_589_nm_by_polarisation": {"along a": 3.7, "along b": 2.67, "along c": 3.88}, "birefringence_at_long_wavelengths": 0.585, "birefringence_at_589_nm": 1.209, "abbe_number": null, "onset_of_direct_absorption_at_1_per_μm_eV": 1.94, "onset_above_band_gap_eV": 0.43, "onset_of_direct_absorption_at_10_per_μm_eV": 2.4, "direct_absorption_at_589_nm_per_μm": 1.6, "efficiency_of_an_ideal_solar_cell_0.5_μm_thick_by_direct_absorption_percent": 20.3}, "structure": {"cell": {"a": 6.347, "b": 10.125, "c": 7.686}, "sites": [["K", "4d", 0, 0.1658, 0], ["K", "4e", 0.5, 0.1763, 0.3188], ["Au", "4c", 0.2638, 0, 0.6749], ["Sb", "2a", 0, 0, 0.4071], ["As", "2b", 0.5, 0, 0.9358]], "relaxed_in": "r²SCAN+rVV10", "starting_structure": "a calculated one from the Open Quantum Materials Database"}, "ground_state": {"method": "r²SCAN+rVV10", "program": "dft", "energy_above_hull_meV_per_atom": 3, "magnetic_order": "none"}, "notes_on_the_results": {"notes": ["Every transition is moved up by 0.33 eV, which makes the least direct gap 1.58 eV, as in HSE06. The band gap in HSE06 is 1.51 eV, and without phonons nothing is absorbed between the two.", "The transition across r²SCAN+rVV10's least direct gap, at Γ, is weak: its Kane energy 2|p|²/m is 0.35 eV, as a mean over polarisations (0.00 along a, 1.1 along b and 0.00 along c). The first transition at that point whose mean Kane energy is 1 eV or more lies 0.56 eV higher.", "Direct absorption that is under 1 per μm, but can still matter in a thick piece, begins at the least direct gap of 1.58 eV.", "Some polarisation reaches 1 per μm at 1.64 eV, and at 2.15 eV all of them do, a spread of 0.51 eV. By axis, it is first reached at 2.15 eV along a, 1.64 eV along b and 2.11 eV along c.", "Up to 9 eV, the mean ε₂, smoothed by 0.1 eV, has a peak of 15 at 3.2 eV.", "Light of 589 nm lies above the direct gap, so the index there is the real part of a complex one, which we haven't tested and which can change fast with the wavelength. The mean index rises by 0.5157 from 656 to 486 nm, for an Abbe number of 4.8, which doesn't count, since the crystal absorbs at or near those wavelengths.", "Sunlight (AM1.5G) offers 28.6 mA/cm² above the band gap of 1.51 eV, of which a film 500 nm thick on a mirror, with no reflection at its front, absorbs 18.4 by direct transitions. With only the radiative loss of a perfect absorber with that gap, a film's efficiency would be 20.3%.", "Spin–orbit coupling, which is left out, narrows the least direct gap by 0.09 eV, and may move the onsets by as much."]}, "run_times": {"this_property": ["HSE06 single point with band energies (8 atoms, 105 k-points, bands at 4 k-points): 44 s on 16 vCPUs (Intel Xeon).", "r²SCAN+rVV10 single point with independent-particle optics (8 atoms, 72 k-points, 36-point k-mesh for the optics, 96 bands, k·p interpolation between the k-points): 52 s on 4 vCPUs (Intel Xeon).", "r²SCAN+rVV10 single point with independent-particle optics (8 atoms, 72 k-points, 1 k-point for the optics, 14 empty bands): 34 s on 4 vCPUs (Intel Xeon).", "Together these used 17 vCPU-minutes."]}}